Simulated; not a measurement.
{"formula": "GeSb4S7", "space_group": "P-3m1", "property": "electronic permittivity and Born charges", "method": {"name": "HSE06 perturbation theory, with the ions held, on the structure from r²SCAN+rVV10", "program": "dft", "known_error": "In our tests of HSE06 on 19 crystals without moments, the electronic permittivity was typically 2% from the measured one, and at worst 35% too low."}, "notes": ["The indices and the reflectance, at normal incidence, hold well below the gap and above the vibrations, and the polarisability is by Clausius and Mossotti's relation. A single permittivity is a mean over directions, and the single index and the reflectance follow from the mean electronic permittivity. The principal indices are listed lowest first, and the birefringence is their spread.", "Tensors have x along a and y in the plane of a and b, and a Born tensor is that of the atom at its site's listed position, with a row for each direction of the field. An element's sites are numbered in the structure's order.", "The values leave out spin–orbit coupling.", "The remaining notes are on the crystal's structure and ground state.", "Without spin–orbit coupling, a narrow gap in r²SCAN+rVV10 of a compound of Sb, Te, Hg or Tl can be too wide as well as too narrow."], "caution": "Some of these results are doubtful; see the notes after them.", "structure": {"cell": {"a": 3.877, "c": 21.718}, "sites": [["Ge", "1a", 0, 0, 0], ["Sb", "2d", "1/3", "2/3", 0.1544], ["Sb", "2d", "1/3", "2/3", 0.4164], ["S", "1b", 0, 0, 0.5], ["S", "2c", 0, 0, 0.22], ["S", "2d", "1/3", "2/3", 0.6496], ["S", "2d", "1/3", "2/3", 0.9299]], "relaxed_in": "r²SCAN+rVV10", "starting_structure": "a calculated one from the Open Quantum Materials Database"}, "values": {"electronic_permittivity": 15.8, "refractive_index": 3.97, "principal_refractive_indices": [3.105, 4.337, 4.337], "birefringence": 1.232, "reflectance_below_the_gap": 0.357, "electronic_polarisability_Å3_per_formula_unit": 56.1, "electronic_permittivity_tensor": [[18.8, 0, 0], [0, 18.8, 0], [0, 0, 9.64]], "born_charges_e": [{"site": "Ge", "mean": 4.61, "tensor": [[5.78, 0, 0], [0, 5.78, 0], [0, 0, 2.28]]}, {"site": "Sb1", "mean": 5.75, "tensor": [[7.44, 0, 0], [0, 7.44, 0], [0, 0, 2.36]]}, {"site": "Sb2", "mean": 5.54, "tensor": [[7.13, 0, 0], [0, 7.13, 0], [0, 0, 2.36]]}, {"site": "S1", "mean": -4.08, "tensor": [[-4.76, 0, 0], [0, -4.76, 0], [0, 0, -2.72]]}, {"site": "S2", "mean": -3.73, "tensor": [[-5.04, 0, 0], [0, -5.04, 0], [0, 0, -1.1]]}, {"site": "S3", "mean": -3.5, "tensor": [[-4.76, 0, 0], [0, -4.76, 0], [0, 0, -0.99]]}, {"site": "S4", "mean": -4.32, "tensor": [[-5.28, 0, 0], [0, -5.28, 0], [0, 0, -2.41]]}]}, "ground_state": {"method": "r²SCAN+rVV10", "program": "dft", "energy_above_hull_meV_per_atom": 87, "magnetic_order": "none"}, "notes_on_the_results": {"notes": ["Where the gap without exact exchange is narrow or closed, as it is here, HSE06's electronic permittivity can be far off.", "The structure's stability wasn't tested in HSE06. In r²SCAN+rVV10 a vibration at Γ is imaginary, at 43i cm⁻¹.", "The remaining notes are on the crystal's structure and ground state.", "Another structure of this formula, one built by analogy with a form of SnSb₄S₇, in space group P2_1/m, whose strongest bonds, judged by their lengths, form chains, lies 62 meV per atom below the crystal."]}, "run_times": {"this_property": ["HSE06 single point (12 atoms, 36 k-points): 19 s on 16 vCPUs (AMD EPYC).", "HSE06 DFPT permittivity and Born charges with their ground state (12 atoms, 36 k-points, 288-point k-mesh for the field's response in a reduced basis, 1,296-point k-mesh for the sum of the electric susceptibility, 9-point k-mesh for the exact exchange in that response): 31 min on 32 vCPUs (Intel Xeon).", "Together these used 16 vCPU-hours."]}}